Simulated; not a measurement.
{"formula": "Ba5HfN4F2", "space_group": "Amm2", "property": "band gap", "method": {"name": "HSE06, without phonons or spin–orbit coupling, but for the values that name the coupling", "program": "dft", "known_error": "In our tests on 150 semiconductors to which it gave 1 to 4 eV, HSE06 missed the measured gap by 0.3 eV on average, and was up to about 1 eV too narrow in ionic ones."}, "notes": ["The change that spin–orbit coupling makes to the gap is from HSE06 made self-consistent with it.", "Coordinates of k are in the reciprocal axes of the conventional cell."], "structure": {"cell": {"a": 7.793, "b": 10.548, "c": 6.421}, "sites": [["Ba", "2a", 0, 0, 0], ["Ba", "8f", 0.2791, 0.1803, 0.4905], ["Hf", "2b", 0.5, 0, 0.0134], ["N", "4c", 0.2825, 0, 0.2024], ["N", "4e", 0.5, 0.1596, 0.8236], ["F", "4d", 0, 0.2124, 0.7636]], "relaxed_in": "r²SCAN", "starting_structure": "a calculated one from the Alexandria database"}, "values": {"band_gap_eV": 1.75, "gap_type": "indirect", "valence_top_at": "zone-boundary point k = (0.5, 0, 0)", "conduction_bottom_at": "Γ", "least_direct_gap_eV": 1.78, "least_direct_gap_at": "Γ", "band_gap_with_spin_orbit_eV": 1.74, "gap_type_with_spin_orbit": "indirect, but nearly direct", "least_direct_gap_with_spin_orbit_eV": 1.76}, "ground_state": {"method": "r²SCAN", "program": "dft", "energy_above_hull_meV_per_atom": 36, "band_gap_eV": 1.21, "band_gap_with_spin_orbit_eV": 1.2, "magnetic_order": "none"}, "run_times": {"this_property": ["HSE06 single point with band energies, 2 runs (12 atoms): 19 s (3×3×3 k-mesh, bands at 1 k-point) and 47 s (84 k-points, bands at 3 k-points) on 16 vCPUs (AMD EPYC).", "HSE06+SOC single point with band energies (12 atoms, 3×3×3 k-mesh, bands at 1 k-point): 2.8 min on 16 vCPUs (AMD EPYC).", "Together these used 62 vCPU-minutes."]}}